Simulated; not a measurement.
{"material": "amorphous Si₇₆Zr₂₄ oxide", "nominal_atomic_percent": {"O": 66.67, "Si": 25.33, "Zr": 8.0}, "how_its_cells_were_made": "The learned potential PET-MAD-S 1.6 cooled 6 melts of about 100 atoms (starting temperature 4200 to 4500 K) at 91 to 99 K/ps, with its pressure corrected to DFT's, to 45% of their starting temperature, and then to 300 K in a few ps. VASP, in r²SCAN+rVV10 without spin, then relaxed each glass's atoms and volume at 0 K. Springs kept the hot anions from pairing. So fast a quench leaves more disorder than a real glass has, and the composition may really crystallise or unmix.", "cell": "Number 1 of 6. One cell's values scatter about the glass's.", "atoms_in_the_cell": {"O": 66, "Si": 25, "Zr": 8}, "structure": {"method": "A learned potential's quench, last relaxed in r²SCAN+rVV10 by our DFT code.", "cubic_cell_side_angstrom": 11.258, "positions_angstrom": {"O": [[5.11, 5.7, 6.15], [1.81, 5.15, 11.1], [7.18, 7.55, 6.98], [7.5, 1.95, 3.24], [5.33, 5.38, 3.6], [0.82, 10.47, 11.14], [0.76, 7.84, 0.87], [7.6, 6.2, 4.66], [3.81, 0.0, 4.97], [0.46, 1.72, 10.09], [3.01, 4.47, 8.77], [6.99, 7.13, 2.27], [0.33, 4.21, 9.12], [2.54, 9.23, 8.45], [3.76, 0.96, 0.76], [10.24, 8.7, 5.13], [6.34, 3.57, 5.27], [9.55, 0.63, 0.5], [4.5, 10.14, 9.96], [8.48, 2.55, 6.17], [6.05, 5.18, 9.83], [3.11, 9.65, 0.81], [11.06, 8.42, 7.66], [9.5, 6.57, 6.48], [9.41, 2.7, 9.88], [10.41, 8.66, 10.27], [0.72, 6.83, 5.93], [1.25, 8.94, 3.18], [8.23, 2.81, 0.8], [6.38, 9.86, 7.84], [11.0, 10.76, 8.81], [5.15, 1.86, 9.93], [6.29, 2.82, 7.85], [6.85, 10.12, 4.29], [7.44, 4.52, 2.46], [5.49, 8.49, 0.61], [4.83, 8.39, 5.5], [8.43, 0.81, 8.05], [5.05, 5.73, 0.91], [2.7, 3.85, 2.68], [3.96, 3.55, 11.14], [8.76, 9.25, 8.37], [10.31, 9.6, 1.56], [3.66, 7.67, 10.21], [7.73, 10.14, 1.5], [1.35, 4.47, 4.9], [1.56, 6.65, 8.97], [1.15, 10.91, 5.07], [0.85, 6.43, 3.28], [2.95, 7.02, 1.96], [7.41, 0.9, 10.33], [5.75, 2.54, 1.41], [9.46, 11.2, 3.19], [2.32, 0.34, 9.27], [6.91, 7.85, 9.63], [3.81, 3.65, 5.05], [7.67, 4.92, 7.05], [3.0, 6.57, 4.95], [3.71, 7.16, 7.56], [10.69, 2.2, 7.65], [2.37, 0.09, 2.77], [4.89, 10.49, 2.44], [1.97, 1.97, 4.49], [4.36, 0.0, 7.65], [6.56, 0.65, 6.16], [9.65, 0.41, 5.73]], "Si": [[7.93, 6.32, 6.27], [6.87, 5.82, 3.25], [7.29, 8.58, 8.25], [4.18, 8.97, 11.05], [4.7, 2.15, 0.24], [7.2, 2.96, 2.03], [9.44, 1.43, 6.98], [2.39, 0.43, 4.38], [0.0, 9.12, 0.3], [5.1, 4.57, 4.99], [1.5, 7.6, 2.31], [10.67, 7.65, 6.3], [1.47, 6.08, 4.74], [9.19, 10.79, 1.63], [10.3, 9.29, 8.77], [0.82, 0.18, 9.83], [3.51, 10.94, 1.72], [8.63, 1.73, 10.94], [1.67, 5.08, 9.5], [2.43, 3.47, 4.22], [2.81, 7.65, 8.78], [4.15, 7.03, 6.02], [3.44, 10.57, 8.78], [7.2, 3.45, 6.63], [10.87, 2.76, 9.18]], "Zr": [[6.36, 9.21, 2.5], [6.51, 0.71, 8.52], [6.38, 6.64, 11.19], [5.28, 10.35, 5.92], [4.83, 3.84, 9.21], [3.2, 5.14, 1.24], [7.91, 0.64, 4.65], [11.07, 10.02, 4.0]]}}, "density": {"method": "The volume that VASP's r²SCAN+rVV10 gave after the learned potential's quench.", "known_error": "It was 4% from the measured density (root mean square) in 45 oxide glasses and dense films.", "g_per_cm3": 2.89}, "thermal_conductivity": {"method": "Calculated by the harmonic theory of Allen and Feldman, in r²SCAN+rVV10 without spin, by our plane-wave PAW DFT code. That relaxed the cell's atoms again at its volume, to 0.003 eV/Å, and found its force constants by perturbation theory, at 500 eV and Γ. They were interpolated to 4×4×4 wavevectors, with the long-ranged forces of the Born charges. A mode's diffusivity sums its couplings to the others by the heat flux, and we gave that sum's delta function a Gaussian's standard deviation of 1.4 meV, which is four spacings of the lower half of the modes. The modes have Bose–Einstein statistics, and the structure is frozen at every temperature. Anharmonicity, the long free paths of sound waves, any electrons' heat and a film's interfaces are left out.", "known_error": "It usually reads low, and it failed its check on films. For about 55 bulk oxide glasses at room temperature, it gave a median 0.8 of the measured value, and 0.65 to 1.1 for eight in ten. About a quarter of those were measured as diffusivities, which we multiplied by our own heat capacities. For 19 oxide and nitride films the median was 0.8 too, but that range was 0.5 to 1.6, and it predicted the changes between one laboratory's films no better than assuming none. In–Zn and In–Ga–Zn oxides read 0.45 to 0.75, and no oxide of Hf or Zr could be checked. Other temperatures are nearly unchecked, and the cold values can be much lower still, as Si₃N₄'s was at 100 K.", "at_300_k_w_per_m_k": 0.77, "along_x_y_and_z_at_300_k_w_per_m_k": [0.658, 0.834, 0.819], "by_temperature_w_per_m_k": {"100 K": 0.398, "150 K": 0.542, "200 K": 0.642, "250 K": 0.715, "300 K": 0.77, "400 K": 0.848, "500 K": 0.898, "600 K": 0.93}}, "dielectric_response": {"method": "Perturbation theory in r²SCAN+rVV10 by our DFT code, on a shifted 2×2×2 mesh, with the ions' part from the harmonic modes at Γ. One soft mode can dominate that part in a cell.", "known_error": "These weren't themselves checked against measurements. In 356 oxide cells both constants were a median 2% above those of a method in VASP, whose static constant erred by about 25% against measured oxides. That one was 1.6 to 1.8 times too high for five of nine films with much La or Zr, and only 0.4 to 0.6 of the four highest measured constants, those of Nb₂O₅, SrTa₂O₆, LaLuO₃ and a bismuth borate.", "electronic_dielectric_constant": 2.6, "static_dielectric_constant": 6.25, "mean_born_charges_e": {"O": -1.8, "Si": 3.35, "Zr": 4.4}}, "run_times": ["r²SCAN+rVV10 relaxation, perturbation theory with a field and Allen–Feldman sums in our DFT code (99 atoms): 433 s on 16 vCPUs (AMD EPYC)."]}